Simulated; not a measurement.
{"material": "amorphous SiO₂/largely crystalline HfO₂ with an oxide layer of 50% B and 50% Ce", "family": "dipole layers between amorphous silica and largely crystalline hafnia", "design": {"dopant": "B", "codopant": "Ce", "share": 50}, "added_cations_1e14_per_cm2": {"B": 3.63, "Ce": 3.63}, "method": "Learned potentials made this structure. NEP89 quenched the two films, and PET-MAD relaxed them, and then, with every mass set to 25 u, melted the middle of the stack at 5000 K, held it at 3200 K for 4.5 ps, cooled it to 1400 K in 9 ps and then to 100 K, and relaxed it. r²SCAN at 500 eV (PAW, Γ point, dipole correction) then relaxed it for up to 12 steps, towards 0.12 eV/Å. Atoms tagged 0 stayed where the potentials put them, and those tagged 2 moved as one body. The undoped stacks' and crystalline oxides' values were calculated beforehand in the DFT code, with the same PAW files. A threshold shift is the vacuum step of a blank, which is the same stack with a layer of HfO₂, less this stack's.", "check_against_measurements": "This method missed its check: for six elements, differences between mean shifts were 0.32 V off, where 0.25 was allowed and predicting no change gives 0.44. That supports a large change's direction, and not its size. The other quantities are unchecked. No measured shift was compared for B. No measured shift was compared for Ce.", "limits": "There is no silicon channel, gate metal or fixed charge, and the layer was put at the interface by hand. The potentials have no explicit long-range electrostatics. PET-MAD's energies favour large dipoles more than r²SCAN's do, so it probably exaggerates differences between layers. The slab's free faces can set its gap. The melt's height is fixed by an assumed volume for each oxide, which the added thickness mostly repeats.", "note": "This is one small glass. Its step scatters from glass to glass by 0.6 to 1.2 V, depending on the layer, so only the mean of many is a prediction. A state's shares are as the DFT code divides it among the atoms, and another division would give other shares.", "zero_of_the_shifts": "The blank only adds HfO₂ to HfO₂, which should shift nothing, yet its vacuum step lies 0.26 ± 0.05 V from that of the stack with no layer, for an unknown cause. So the zero of these shifts is unsure by about that much, and those from the blank were mostly more negative than the measured ones.", "threshold_shift_of_all_cells_V": {"mean": -0.518, "standard_error": 0.064, "cells": 124, "mean_from_the_stack_with_no_layer": -0.257}, "r2SCAN": {"vacuum_step_hafnia_less_silica_eV": -1.42, "slab_gap_eV": 1.355, "highest_filled_state_shares": {"O": 0.96, "Si": 0.0, "Hf": 0.04, "Ce": 0.0, "B": 0.0}, "lowest_empty_state_shares": {"O": 0.04, "Si": 0.0, "Hf": 0.0, "Ce": 0.95, "B": 0.0}, "threshold_shift_V": 0.191, "largest_force_left_eV_per_angstrom": 0.081, "dopants": {"B": {"effective_coordination_number": 2.97, "oxygen_bond_angstrom": 1.371, "share_of_its_oxygens_on_Si": 0.25, "share_of_its_oxygens_on_Hf": 0.58}, "Ce": {"effective_coordination_number": 5.3, "oxygen_bond_angstrom": 2.255, "share_of_its_oxygens_on_Si": 0.21, "share_of_its_oxygens_on_Hf": 0.74}}, "Si_O_Si_bridges": 43, "oxygens_on_one_Si": 10, "O_O_bonds": 0}, "structure_from_the_learned_potentials": {"cell_angstrom": [10.5, 10.5, 29.0], "elements": "O Si O O Si Si O O O O O Si O Si O Si O O Si O O O O Si Si O Si O Si O Si O O O Si Si O O Si O O O Si O Si O Si Si Si O O O Si Si O O O Si O O O O O O O Si O O O O O O O O O Hf Hf O O O O O O O O Hf O O O O O O O Hf O O O O O O Hf Hf O O O O Hf O Hf Hf O O O Hf Hf O O O O Hf O O O Hf O Hf O O O Hf Hf Hf O Hf O Hf O Hf Hf Hf Hf O O Hf O Ce O O O Ce Ce O O O O O O O Ce B B O O B O B", "tags": "1000001100100110001011011011110010101011100100010011000011100010000010102122111222221221122212122111122111111221111212211121222222222211112211111111111111111111111111", "positions_angstrom": [[8.431, 9.332, 9.619], [5.124, 1.172, 6.212], [5.323, 3.706, 8.55], [8.865, 1.651, 5.915], [7.66, 2.62, 6.434], [10.136, 1.412, 6.886], [7.738, 0.904, 12.147], [3.647, 0.518, 10.341], [8.237, 4.099, 6.182], [4.528, 6.225, 8.556], [0.746, 8.287, 12.489], [8.641, 9.618, 8.042], [7.549, 8.554, 5.191], [3.507, 0.958, 11.892], [3.098, 2.503, 11.96], [0.167, 6.698, 8.576], [8.772, 8.165, 7.34], [3.753, 8.69, 9.018], [2.844, 9.976, 9.398], [9.89, 0.076, 7.764], [9.724, 4.514, 10.149], [5.036, 0.885, 12.542], [0.75, 8.021, 7.78], [10.411, 7.058, 13.157], [1.102, 9.728, 11.845], [2.434, 0.303, 8.076], [7.171, 8.759, 10.514], [7.662, 8.322, 11.979], [2.424, 3.732, 11.113], [3.361, 4.374, 9.971], [5.025, 7.752, 8.601], [9.002, 6.321, 5.372], [6.14, 2.025, 10.333], [10.246, 2.674, 7.914], [9.267, 1.408, 11.821], [6.013, 2.256, 8.747], [0.585, 7.732, 17.205], [3.163, 4.462, 7.153], [10.265, 3.066, 9.568], [7.223, 3.087, 14.042], [6.124, 9.982, 10.661], [3.552, 1.296, 5.832], [1.809, 5.321, 6.851], [0.834, 6.329, 14.279], [9.44, 5.14, 6.4], [1.423, 5.681, 8.404], [2.34, 0.419, 6.466], [8.852, 2.927, 14.272], [8.935, 7.883, 5.732], [7.305, 10.165, 7.318], [1.543, 9.53, 10.283], [9.57, 2.636, 12.833], [4.047, 4.688, 8.545], [1.264, 8.144, 6.231], [5.156, 1.198, 7.85], [0.493, 4.634, 6.13], [6.283, 7.721, 9.638], [6.279, 0.863, 11.444], [9.354, 1.925, 10.286], [9.471, 5.82, 7.878], [0.996, 1.225, 6.061], [10.416, 8.448, 5.328], [10.115, 5.23, 17.865], [2.024, 6.709, 5.984], [6.22, 2.295, 5.722], [6.49, 9.203, 6.27], [7.465, 2.416, 8.038], [5.609, 8.139, 7.125], [10.259, 6.868, 10.108], [2.268, 9.375, 5.944], [1.245, 2.999, 10.224], [5.518, 10.246, 5.535], [4.405, 4.964, 23.759], [7.817, 7.742, 16.294], [6.89, 10.213, 21.992], [8.364, 3.214, 23.378], [8.368, 1.48, 17.056], [0.089, 1.323, 20.071], [7.214, 10.318, 16.123], [1.64, 3.21, 21.993], [4.407, 8.462, 23.756], [6.887, 3.215, 21.996], [9.612, 3.222, 21.791], [4.408, 1.463, 23.756], [0.252, 10.011, 17.92], [5.775, 4.964, 22.286], [4.365, 10.216, 21.799], [2.244, 9.498, 16.894], [10.274, 2.108, 17.556], [1.64, 6.71, 21.995], [1.965, 1.458, 23.806], [9.66, 1.466, 23.745], [2.927, 0.957, 19.388], [0.526, 4.961, 22.278], [5.568, 1.537, 20.175], [7.219, 8.465, 23.807], [1.964, 4.958, 23.808], [4.45, 2.817, 15.224], [2.798, 1.634, 16.345], [5.454, 8.547, 20.175], [10.139, 3.197, 19.359], [0.529, 8.46, 22.276], [4.361, 6.716, 21.8], [3.102, 5.264, 19.777], [4.902, 9.126, 15.338], [4.662, 5.092, 13.865], [3.827, 8.061, 16.738], [5.474, 7.344, 17.811], [7.06, 8.811, 17.792], [0.53, 1.46, 22.275], [7.22, 1.463, 23.806], [9.844, 5.896, 12.144], [9.198, 7.574, 14.108], [9.56, 9.82, 19.673], [6.094, 4.1, 15.226], [1.965, 8.462, 23.806], [3.255, 6.582, 15.663], [6.889, 6.713, 21.996], [1.642, 10.211, 21.99], [3.415, 3.29, 19.769], [9.075, 1.632, 15.197], [6.736, 5.945, 14.376], [9.658, 4.966, 23.752], [6.447, 3.83, 18.475], [9.66, 8.462, 23.747], [8.366, 6.712, 23.38], [4.36, 3.219, 21.801], [9.612, 6.714, 21.791], [7.218, 4.963, 23.809], [3.11, 3.209, 23.385], [8.366, 10.212, 23.376], [5.777, 1.463, 22.285], [9.615, 10.214, 21.791], [3.112, 10.21, 23.382], [0.507, 8.466, 20.162], [2.561, 5.32, 14.201], [8.055, 0.138, 18.531], [4.623, 6.727, 19.619], [3.112, 6.71, 23.385], [5.778, 8.464, 22.284], [4.596, 10.45, 19.725], [5.317, 7.372, 13.192], [0.355, 4.877, 20.248], [1.563, 1.197, 17.892], [3.058, 7.635, 18.684], [5.233, 0.646, 15.889], [8.203, 2.948, 18.801], [5.834, 5.06, 19.996], [8.413, 8.266, 19.122], [7.125, 8.263, 14.094], [1.077, 6.559, 19.166], [2.24, 3.717, 15.273], [10.313, 0.19, 12.02], [6.849, 4.937, 16.92], [4.552, 3.291, 18.23], [9.286, 4.306, 15.018], [6.588, 2.389, 16.714], [2.401, 10.465, 12.574], [9.375, 6.111, 16.16], [3.122, 2.764, 15.629], [5.519, 6.167, 13.717], [1.69, 3.081, 18.785], [2.123, 4.821, 12.262], [9.937, 5.71, 10.806], [5.151, 10.017, 17.841], [1.02, 9.012, 17.289]]}, "structure_after_r2SCAN": {"cell_angstrom": [10.5, 10.5, 29.0], "elements": "O Si O O Si Si O O O O O Si O Si O Si O O Si O O O O Si Si O Si O Si O Si O O O Si Si O O Si O O O Si O Si O Si Si Si O O O Si Si O O O Si O O O O O O O Si O O O O O O O O O Hf Hf O O O O O O O O Hf O O O O O O O Hf O O O O O O Hf Hf O O O O Hf O Hf Hf O O O Hf Hf O O O O Hf O O O Hf O Hf O O O Hf Hf Hf O Hf O Hf O Hf Hf Hf Hf O O Hf O Ce O O O Ce Ce O O O O O O O Ce B B O O B O B", "tags": "1000001100100110001011011011110010101011100100010011000011100010000010102122111222221221122212122111122111111221111212211121222222222211112211111111111111111111111111", "positions_angstrom": [[8.418, 9.352, 9.62], [5.124, 1.172, 6.212], [5.323, 3.706, 8.55], [8.865, 1.651, 5.915], [7.66, 2.62, 6.434], [10.136, 1.412, 6.886], [7.732, 0.797, 12.088], [3.628, 0.516, 10.33], [8.237, 4.099, 6.182], [4.528, 6.225, 8.556], [0.747, 8.224, 12.491], [8.641, 9.618, 8.042], [7.549, 8.554, 5.191], [3.476, 0.938, 11.874], [3.078, 2.488, 11.95], [0.167, 6.698, 8.576], [8.772, 8.165, 7.34], [3.753, 8.69, 9.018], [2.836, 9.963, 9.387], [9.89, 0.076, 7.764], [9.711, 4.459, 10.12], [5.012, 0.842, 12.533], [0.75, 8.021, 7.78], [10.344, 7.005, 13.095], [1.1, 9.663, 11.824], [2.434, 0.303, 8.076], [7.164, 8.735, 10.475], [7.665, 8.233, 11.909], [2.371, 3.662, 11.042], [3.329, 4.32, 9.938], [5.025, 7.752, 8.601], [9.002, 6.321, 5.372], [6.127, 1.986, 10.328], [10.246, 2.674, 7.914], [9.251, 1.308, 11.721], [6.013, 2.256, 8.747], [0.433, 7.495, 16.909], [3.163, 4.462, 7.153], [10.235, 3.011, 9.55], [7.105, 2.985, 13.727], [6.076, 9.916, 10.68], [3.552, 1.296, 5.832], [1.809, 5.321, 6.851], [0.705, 6.182, 14.207], [9.44, 5.14, 6.4], [1.423, 5.681, 8.404], [2.34, 0.419, 6.466], [8.71, 2.787, 14.05], [8.935, 7.883, 5.732], [7.305, 10.165, 7.318], [1.554, 9.473, 10.273], [9.561, 2.575, 12.68], [4.047, 4.688, 8.545], [1.264, 8.144, 6.231], [5.156, 1.198, 7.85], [0.493, 4.634, 6.13], [6.3, 7.694, 9.6], [6.257, 0.816, 11.424], [9.313, 1.837, 10.196], [9.471, 5.82, 7.878], [0.996, 1.225, 6.061], [10.416, 8.448, 5.328], [10.0, 4.998, 17.598], [2.024, 6.709, 5.984], [6.22, 2.295, 5.722], [6.49, 9.203, 6.27], [7.465, 2.416, 8.038], [5.609, 8.139, 7.125], [10.238, 6.834, 10.101], [2.268, 9.375, 5.944], [1.216, 2.882, 10.192], [5.518, 10.246, 5.535], [4.276, 4.676, 23.394], [7.621, 7.507, 16.09], [6.76, 9.925, 21.627], [8.235, 2.925, 23.014], [8.231, 1.214, 16.751], [-0.03, 1.049, 19.687], [7.042, 10.067, 15.804], [1.51, 2.922, 21.628], [4.278, 8.174, 23.391], [6.758, 2.926, 21.631], [9.483, 2.934, 21.426], [4.278, 1.175, 23.391], [0.012, 9.77, 17.556], [5.646, 4.676, 21.921], [4.236, 9.927, 21.434], [2.047, 9.307, 16.625], [10.135, 1.855, 17.192], [1.511, 6.422, 21.63], [1.836, 1.17, 23.441], [9.53, 1.177, 23.38], [2.776, 0.744, 19.073], [0.397, 4.672, 21.913], [5.452, 1.216, 19.798], [7.09, 8.176, 23.442], [1.835, 4.67, 23.443], [4.304, 2.656, 14.955], [2.673, 1.401, 16.041], [5.373, 8.287, 19.792], [10.006, 2.947, 18.996], [0.4, 8.171, 21.911], [4.232, 6.427, 21.436], [2.964, 5.014, 19.379], [4.697, 8.98, 15.02], [4.51, 4.982, 13.62], [3.687, 7.936, 16.483], [5.298, 7.091, 17.472], [6.866, 8.565, 17.582], [0.401, 1.171, 21.91], [7.091, 1.174, 23.441], [9.746, 5.853, 12.099], [9.134, 7.523, 14.042], [9.394, 9.552, 19.346], [5.945, 3.946, 14.925], [1.836, 8.173, 23.442], [3.139, 6.421, 15.466], [6.76, 6.425, 21.632], [1.513, 9.922, 21.625], [3.241, 3.016, 19.426], [8.858, 1.42, 14.881], [6.603, 5.801, 14.129], [9.529, 4.677, 23.387], [6.279, 3.513, 18.162], [9.531, 8.174, 23.382], [8.236, 6.423, 23.015], [4.231, 2.93, 21.436], [9.483, 6.426, 21.426], [7.089, 4.675, 23.444], [2.981, 2.921, 23.02], [8.237, 9.923, 23.012], [5.648, 1.174, 21.92], [9.486, 9.926, 21.426], [2.983, 9.921, 23.017], [0.372, 8.208, 19.792], [2.431, 5.162, 14.051], [7.87, -0.127, 18.23], [4.496, 6.461, 19.267], [2.982, 6.421, 23.02], [5.649, 8.175, 21.919], [4.408, 10.174, 19.391], [5.205, 7.253, 12.947], [0.27, 4.586, 19.905], [1.394, 0.928, 17.572], [2.925, 7.471, 18.433], [5.08, 0.482, 15.574], [8.074, 2.679, 18.436], [5.681, 4.773, 19.652], [8.242, 7.989, 18.857], [6.991, 8.142, 13.956], [0.986, 6.286, 18.859], [2.11, 3.557, 15.118], [10.296, 0.103, 11.954], [6.592, 4.706, 16.668], [4.382, 2.975, 17.899], [9.119, 4.112, 14.885], [6.456, 2.145, 16.384], [2.379, 10.436, 12.561], [9.27, 5.965, 15.927], [2.989, 2.574, 15.393], [5.393, 6.044, 13.467], [1.539, 2.833, 18.409], [1.959, 4.774, 12.122], [9.897, 5.659, 10.768], [4.933, 9.754, 17.5], [0.825, 8.786, 16.986]]}, "run_times": ["melt and quench of 2 cells with the learned potential PET-MAD, 64 runs (166 atoms): 3,548 to 6,232 s each on 4 vCPUs (AMD EPYC, Intel Xeon).", "r²SCAN relaxation, 127 runs (166 atoms): 503 to 9,206 s each on 16 vCPUs (AMD EPYC, Intel Xeon).", "HSE06 single point, 4 runs (166 atoms): 653 to 1,732 s each on 16 vCPUs (AMD EPYC, Intel Xeon)."]}